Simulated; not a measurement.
{"series": "The ions of GeH₄₋ₙ(NH2)ₙ, in the gas", "what_changes": "the number of H ligands that NH2 replaces, n", "about": "These values are gathered from the members' own records, and the series may have further members that aren't given here. A pair of members is compared in the methods that have both. The methods disagree on it if two put it in opposite orders, each by more than any stated margin, and it's otherwise too close to tell if one is within that margin. Signs are counted likewise. A percentage is null where the mean size is within the margin. Agreement between methods doesn't show that they're right.", "quantities": [{"quantity": "the vertical ionisation energy, in eV", "methods_and_checks": ["Single points in PySCF, in a triple-zeta basis with diffuse functions (quadruple zeta for CCSD(T)), on ωB97X-D3(BJ) structures, with a shared spin–orbit shift and, unless the value is vertical, zero-point energy. A member may never have been made. The check that follows covers only the members that are marked as within it. On 58 measured vertical ionisation energies of main-group molecules (all closed-shell, and mostly halides, hydrides and organics), ωB97M-V is off by a mean of 0.14 eV (1.3%), which passes the limit of 3% that was set beforehand, as do its trends."], "members": [{"member": "GeH4", "note": "It's within the check.", "ωB97M-V": 12.23, "PBE0-D3(BJ)": 12.1, "r²SCAN-D4": 12.01, "B2GP-PLYP-D3(BJ)": 12.3, "CCSD(T)": 12.39}, {"member": "GeH3(NH2)", "ωB97M-V": 9.79, "PBE0-D3(BJ)": 9.62, "r²SCAN-D4": 9.51, "B2GP-PLYP-D3(BJ)": 9.78, "CCSD(T)": 9.84}, {"member": "GeH2(NH2)2", "ωB97M-V": 9.68, "PBE0-D3(BJ)": 9.32, "r²SCAN-D4": 9.1, "B2GP-PLYP-D3(BJ)": 9.58, "CCSD(T)": 9.75}, {"member": "GeH(NH2)3", "ωB97M-V": 9.28, "PBE0-D3(BJ)": 8.92, "r²SCAN-D4": 8.65, "B2GP-PLYP-D3(BJ)": 9.17, "CCSD(T)": 9.28}, {"member": "Ge(NH2)4", "ωB97M-V": 9.28, "PBE0-D3(BJ)": 8.78, "r²SCAN-D4": 8.42, "B2GP-PLYP-D3(BJ)": 9.07, "CCSD(T)": 9.33}], "agreement": {"margin": 0.05, "all methods": {"on_each_member's_sign": {"agree": 5, "disagree": 0}, "on_each_pair's_order": {"agree": 9, "disagree": 0, "too_close_to_tell": 1}}, "PBE0-D3(BJ) against ωB97M-V": {"on_each_member's_sign": {"agree": 5, "disagree": 0}, "on_each_pair's_order": {"agree": 9, "disagree": 0, "too_close_to_tell": 1}, "mean_difference": -0.304, "mean_absolute_difference_as_percent_of_the_mean_size": 3.0, "mean_absolute_difference_in_changes_between_members_as_percent_of_their_mean_size": 14.5}, "r²SCAN-D4 against ωB97M-V": {"on_each_member's_sign": {"agree": 5, "disagree": 0}, "on_each_pair's_order": {"agree": 9, "disagree": 0, "too_close_to_tell": 1}, "mean_difference": -0.514, "mean_absolute_difference_as_percent_of_the_mean_size": 5.1, "mean_absolute_difference_in_changes_between_members_as_percent_of_their_mean_size": 25.4}, "B2GP-PLYP-D3(BJ) against ωB97M-V": {"on_each_member's_sign": {"agree": 5, "disagree": 0}, "on_each_pair's_order": {"agree": 9, "disagree": 0, "too_close_to_tell": 1}, "mean_difference": -0.072, "mean_absolute_difference_as_percent_of_the_mean_size": 1.0, "mean_absolute_difference_in_changes_between_members_as_percent_of_their_mean_size": 10.3}, "CCSD(T) against ωB97M-V": {"on_each_member's_sign": {"agree": 5, "disagree": 0}, "on_each_pair's_order": {"agree": 9, "disagree": 0, "too_close_to_tell": 1}, "mean_difference": 0.066, "mean_absolute_difference_as_percent_of_the_mean_size": 0.7, "mean_absolute_difference_in_changes_between_members_as_percent_of_their_mean_size": 5.3}}}, {"quantity": "the adiabatic ionisation energy, in eV", "methods_and_checks": ["Single points in PySCF, in a triple-zeta basis with diffuse functions (quadruple zeta for CCSD(T)), on ωB97X-D3(BJ) structures, with a shared spin–orbit shift and, unless the value is vertical, zero-point energy. A member may never have been made. Each ion has the lowest form that any start reached. Other isomers weren't searched for, and may lie lower. The check that follows covers only the members that are marked as within it. On 34 measured adiabatic ionisation energies of main-group molecules (mostly small hydrides, halides and alkyls, and none of Ga, In, Sn or Zn), ωB97M-V is off by a mean of 0.16 eV (1.6%), which passes the limit of 3% that was set beforehand, as do its trends."], "members": [{"member": "GeH4", "note": "GeH4⁺ has 1 new H–H contact at a bonding distance (0.78 Å). So this value isn't comparable with an intact ion's.", "ωB97M-V": 10.2, "PBE0-D3(BJ)": 10.22, "r²SCAN-D4": 10.25, "B2GP-PLYP-D3(BJ)": 10.23, "CCSD(T)": 10.39}, {"member": "GeH3(NH2)", "ωB97M-V": 9.06, "PBE0-D3(BJ)": 8.95, "r²SCAN-D4": 8.88, "B2GP-PLYP-D3(BJ)": 9.02, "CCSD(T)": 9.12}, {"member": "GeH2(NH2)2", "ωB97M-V": 8.7, "PBE0-D3(BJ)": 8.46, "r²SCAN-D4": 8.32, "B2GP-PLYP-D3(BJ)": 8.64, "CCSD(T)": 8.78}, {"member": "GeH(NH2)3", "ωB97M-V": 8.61, "PBE0-D3(BJ)": 8.37, "r²SCAN-D4": 8.23, "B2GP-PLYP-D3(BJ)": 8.56, "CCSD(T)": 8.71}, {"member": "Ge(NH2)4", "ωB97M-V": 8.58, "PBE0-D3(BJ)": 8.32, "r²SCAN-D4": 8.19, "B2GP-PLYP-D3(BJ)": 8.53, "CCSD(T)": 8.69}], "agreement": {"margin": 0.05, "all methods": {"on_each_member's_sign": {"agree": 5, "disagree": 0}, "on_each_pair's_order": {"agree": 9, "disagree": 0, "too_close_to_tell": 1}}, "PBE0-D3(BJ) against ωB97M-V": {"on_each_member's_sign": {"agree": 5, "disagree": 0}, "on_each_pair's_order": {"agree": 9, "disagree": 0, "too_close_to_tell": 1}, "mean_difference": -0.166, "mean_absolute_difference_as_percent_of_the_mean_size": 1.9, "mean_absolute_difference_in_changes_between_members_as_percent_of_their_mean_size": 18.7}, "r²SCAN-D4 against ωB97M-V": {"on_each_member's_sign": {"agree": 5, "disagree": 0}, "on_each_pair's_order": {"agree": 9, "disagree": 0, "too_close_to_tell": 1}, "mean_difference": -0.256, "mean_absolute_difference_as_percent_of_the_mean_size": 3.1, "mean_absolute_difference_in_changes_between_members_as_percent_of_their_mean_size": 29.3}, "B2GP-PLYP-D3(BJ) against ωB97M-V": {"on_each_member's_sign": {"agree": 5, "disagree": 0}, "on_each_pair's_order": {"agree": 9, "disagree": 0, "too_close_to_tell": 1}, "mean_difference": -0.034, "mean_absolute_difference_as_percent_of_the_mean_size": 0.5, "mean_absolute_difference_in_changes_between_members_as_percent_of_their_mean_size": 5.1}, "CCSD(T) against ωB97M-V": {"on_each_member's_sign": {"agree": 5, "disagree": 0}, "on_each_pair's_order": {"agree": 9, "disagree": 0, "too_close_to_tell": 1}, "mean_difference": 0.108, "mean_absolute_difference_as_percent_of_the_mean_size": 1.2, "mean_absolute_difference_in_changes_between_members_as_percent_of_their_mean_size": 7.9}}}, {"quantity": "the peak of the total cross section for ionisation by electrons, in Å²", "methods_and_checks": ["The binary-encounter-Bethe (BEB) model, on PySCF's Hartree–Fock orbitals with its threshold moved to DFT's ionisation energy, or on G₀W₀'s levels from ωB97X-D3(BJ). Both have core potentials beyond Ne. On 13 measured peak cross sections of main-group molecules (etchants, CO2 and halides of Si, Ga, Ge and Sn), BEB on Hartree–Fock's levels is off by a mean of 1.54 Å² (20.6%), and it misses the limits that were set beforehand (20% in values, 50% in their differences, and 85% of those with the right sign). On those 13, BEB on G₀W₀'s levels is off by 22.7%, and misses the limits too. On 7 more (alcohols, oxides of nitrogen and C2H2), which are too few to judge, the two are off by 12.5% and 20.6%, or 16.1% and 19.5% with a rough value for SiMe4."], "members": [{"member": "GeH4", "BEB on Hartree–Fock's levels": 5.42, "BEB on G₀W₀'s levels": 5.3}, {"member": "GeH3(NH2)", "BEB on Hartree–Fock's levels": 7.13, "BEB on G₀W₀'s levels": 7.54}, {"member": "GeH2(NH2)2", "BEB on Hartree–Fock's levels": 9.4, "BEB on G₀W₀'s levels": 9.91}, {"member": "GeH(NH2)3", "BEB on Hartree–Fock's levels": 11.1, "BEB on G₀W₀'s levels": 12.3}, {"member": "Ge(NH2)4", "BEB on Hartree–Fock's levels": 13.4, "BEB on G₀W₀'s levels": 14.7}], "agreement": {"BEB on G₀W₀'s levels against BEB on Hartree–Fock's levels": {"on_each_member's_sign": {"agree": 5, "disagree": 0}, "on_each_pair's_order": {"agree": 10, "disagree": 0}, "mean_difference": 0.66, "mean_absolute_difference_as_percent_of_the_mean_size": 7.6, "mean_absolute_difference_in_changes_between_members_as_percent_of_their_mean_size": 18.2}}}, {"quantity": "the mean static electronic polarisability, in Å³", "methods_and_checks": ["ωB97M-V without its VV10 term, in PySCF, with all electrons in x2c-TZVPPall and diffuse functions. The polarisability is the electronic part alone, from the dipole in small static fields. The check that follows covers only the members that are marked as within it. On 16 measured polarisabilities (of hydrides, halides, three metallocenes and OsO4), ωB97M-V is off by a mean of 0.31 Å³ (3.6%), which passes the limit of 6% that was set beforehand, as do its trends."], "members": [{"member": "GeH4", "ωB97M-V": 5.17}, {"member": "GeH3(NH2)", "ωB97M-V": 6.35}, {"member": "GeH2(NH2)2", "ωB97M-V": 7.6}, {"member": "GeH(NH2)3", "ωB97M-V": 8.79}, {"member": "Ge(NH2)4", "ωB97M-V": 9.91}]}]}